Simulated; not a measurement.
{"formula": "Mg2TeSe", "space_group": "Cm", "property": "surface energy and band edges", "of": {"face": "(0 1 0)", "termination": "Mg2TeSe, with Mg2TeSe at 2.19 Å beneath it as cut"}, "method": {"name": "r²SCAN+rVV10 on a slab, with HSE06 for the band edges that are marked so", "program": "dft", "known_error": "In our tests on ten faces, ionisation energies were on average 0.4 eV off in HSE06 and 0.8 in r²SCAN, and up to 1.1 and 1.7 too low (MgO), and seven faces' affinities 0.3 and 0.4 eV off on average, and up to 0.9 and 1.2; the surface energy is untested."}, "notes": ["The cut breaks 3.7 Mg–Se (2.60 Å) and 3.7 Mg–Te (2.76 Å) bonds per nm², for the two new faces together.", "The slab is bare and stoichiometric. A learned potential (PET-OMat) chose its cut and starting positions, from which r²SCAN+rVV10 relaxed it, with its middle held. A reconstruction may have been missed.", "The remaining notes are on the crystal's structure and ground state.", "The gap in r²SCAN+rVV10 is typically 20 to 30% too narrow, by our tests.", "With spin–orbit coupling a gap in r²SCAN+rVV10 is usually too narrow, so it needn't be nearer the real one than the gap without."], "values": {"surface_energy_J_per_m2": 0.52, "ionisation_energy_eV": 6.03, "electron_affinity_eV": 3.3, "ionisation_energy_hse06_eV": 6.28, "electron_affinity_hse06_eV": 3.26, "gap_at_face_eV": 2.73, "tensile_surface_stress_averaged_over_directions_N_per_m": 0.1, "outer_atoms_move_out_from_slab_middle_A": {"Se": 0.0, "Mg": {"least": -0.54, "greatest": -0.37}, "Te": 0.32}}, "structure": {"cell": {"a": 14.476, "b": 4.377, "c": 7.567, "beta": 100.3}, "sites": [["Mg", "2a", 0, 0, 0], ["Mg", "2a", 0.2345, 0, 0.7426], ["Mg", "2a", 0.4795, 0, 0.4596], ["Mg", "2a", 0.7451, 0, 0.2121], ["Te", "2a", 0.4294, 0, 0.7971], ["Te", "2a", 0.6741, 0, 0.5307], ["Se", "2a", 0.1814, 0, 0.0488], ["Se", "2a", 0.9257, 0, 0.2862]], "relaxed_in": "r²SCAN+rVV10", "starting_structure": "a calculated one from the Alexandria database", "slab": {"atoms": 64, "thickness_A": 17.5, "surface_cell": {"a": 7.57, "b": 14.48, "gamma": 79.7}}}, "ground_state": {"method": "r²SCAN+rVV10", "program": "dft", "energy_above_hull_meV_per_atom": 26, "magnetic_order": "none"}, "notes_on_the_results": {"notes": ["The values leave out spin–orbit coupling, which takes the crystal's gap from 2.73 to 2.63 eV, and can move both band edges."]}, "run_times": {"this_property": ["The learned potential PET-OMat, first guess at the structure, which DFT may not use (8 atoms): 7 s on 4 vCPUs (AMD EPYC).", "The learned potential PET-OMat, screening and relaxations of candidate slabs, 5 runs (at most 128 atoms): from 48 s (1 face) to 4.4 min (15 faces) on 16 vCPUs, summing to 8.2 min.", "r²SCAN+rVV10 relaxation in a fixed cell, 6 runs (cell with vacuum): from 32 s (40 atoms, 4 k-points, 5 steps) to 86 s (64 atoms, 6 k-points, 4 steps) on 16 vCPUs (AMD EPYC), summing to 5.5 min.", "r²SCAN+rVV10 single point, 21 runs: from 14 s (16 atoms, 36 k-points) to 3.0 min (48 atoms, 56 k-points, cell with vacuum) on 16 vCPUs (AMD EPYC), summing to 20 min.", "r²SCAN+rVV10 single point, 5 runs: from 13 s (8 atoms, 55 k-points) to 29 s (40 atoms, 2 k-points, cell with vacuum) on 4 vCPUs (AMD EPYC), summing to 90 s.", "r²SCAN+rVV10 single point with band energies, 3 runs (64 atoms, cell with vacuum): from 83 s to 2.2 min (both of those: 6 k-points, bands at 17 k-points) on 16 vCPUs (AMD EPYC), summing to 5.4 min.", "r²SCAN+rVV10 single point with band energies, 2 runs (8 atoms, bands at 1 k-point): 12 s (36 k-points) and 13 s (48 k-points) on 4 vCPUs (AMD EPYC).", "HSE06 single point with band energies (8 atoms, 48 k-points, bands at 1 k-point): 27 s on 16 vCPUs (Intel Xeon).", "HSE06 single point, 3 runs (40 atoms, cell with vacuum): from 50 s (2 k-points) to 97 s (3 k-points) on 16 vCPUs (AMD EPYC), summing to 3.6 min.", "Together these used 12 vCPU-hours.", "These runs were for 7 cuts of its faces together."]}}